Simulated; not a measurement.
{"material": "amorphous SiO₂/largely crystalline HfO₂ with an oxide layer of 75% V and 25% Ca", "family": "dipole layers between amorphous silica and largely crystalline hafnia", "design": {"dopant": "Ca", "codopant": "V", "share": 75}, "added_cations_1e14_per_cm2": {"Ca": 1.81, "V": 5.44}, "method": "Learned potentials made this structure. NEP89 quenched the two films, and PET-MAD relaxed them, and then, with every mass set to 25 u, melted the middle of the stack at 5000 K, held it at 3200 K for 4.5 ps, cooled it to 1400 K in 9 ps and then to 100 K, and relaxed it. r²SCAN at 500 eV (PAW, Γ point, dipole correction) then relaxed it for up to 12 steps, towards 0.12 eV/Å. Atoms tagged 0 stayed where the potentials put them, and those tagged 2 moved as one body. The undoped stacks' and crystalline oxides' values were calculated beforehand in the DFT code, with the same PAW files. A threshold shift is the vacuum step of a blank, which is the same stack with a layer of HfO₂, less this stack's.", "check_against_measurements": "This method missed its check: for six elements, differences between mean shifts were 0.32 V off, where 0.25 was allowed and predicting no change gives 0.44. That supports a large change's direction, and not its size. The other quantities are unchecked. No measured shift was compared for Ca. No measured shift was compared for V.", "limits": "There is no silicon channel, gate metal or fixed charge, and the layer was put at the interface by hand. The potentials have no explicit long-range electrostatics. PET-MAD's energies favour large dipoles more than r²SCAN's do, so it probably exaggerates differences between layers. The slab's free faces can set its gap. The melt's height is fixed by an assumed volume for each oxide, which the added thickness mostly repeats.", "note": "This is one small glass. Its step scatters from glass to glass by 0.6 to 1.2 V, depending on the layer, so only the mean of many is a prediction. A state's shares are as the DFT code divides it among the atoms, and another division would give other shares.", "zero_of_the_shifts": "The blank only adds HfO₂ to HfO₂, which should shift nothing, yet its vacuum step lies 0.26 ± 0.05 V from that of the stack with no layer, for an unknown cause. So the zero of these shifts is unsure by about that much, and those from the blank were mostly more negative than the measured ones.", "threshold_shift_of_all_cells_V": {"mean": -0.392, "standard_error": 0.072, "cells": 125, "mean_from_the_stack_with_no_layer": -0.116}, "r2SCAN": {"vacuum_step_hafnia_less_silica_eV": -0.722, "slab_gap_eV": 1.886, "highest_filled_state_shares": {"Si": 0.0, "O": 0.95, "Hf": 0.05, "V": 0.0, "Ca": 0.0}, "lowest_empty_state_shares": {"Si": 0.0, "O": 0.27, "Hf": 0.01, "V": 0.72, "Ca": 0.0}, "threshold_shift_V": -0.697, "largest_force_left_eV_per_angstrom": 0.114, "dopants": {"Ca": {"effective_coordination_number": 5.42, "oxygen_bond_angstrom": 2.369, "share_of_its_oxygens_on_Si": 0.08, "share_of_its_oxygens_on_Hf": 0.83}, "V": {"effective_coordination_number": 3.81, "oxygen_bond_angstrom": 1.71, "share_of_its_oxygens_on_Si": 0.38, "share_of_its_oxygens_on_Hf": 0.29}}, "Si_O_Si_bridges": 42, "oxygens_on_one_Si": 12, "O_O_bonds": 0}, "structure_from_the_learned_potentials": {"cell_angstrom": [10.5, 10.5, 30.0], "elements": "Si O O Si Si Si Si O O Si Si O Si O O O O O O Si O O Si O O O O Si O Si O Si O O O O O O Si O O O Si O Si O Si Si O Si O Si Si O O Si O O O O O O O Si O Si O O O O O O O O O Hf Hf Hf O O O Hf O Hf O Hf O Hf Hf Hf O O O Hf O O Hf Hf O O Hf Hf O O O Hf O O Hf O O Hf O O O O O Hf Hf O O Hf O O Hf O O Hf Hf O O O O O O O O O O O Hf O O O V V Ca O V O O O O V O O V O O O O V Ca O O O O O O", "tags": "0001100000110101011101100110010111110111010011111000110111100100101010101212122222122221221121121121212111221112112121221122122221112112112111221111111111111111111111111", "positions_angstrom": [[0.76, 0.581, 6.12], [4.452, 4.374, 8.286], [8.65, 3.185, 7.009], [3.342, 3.588, 17.204], [9.453, 4.565, 10.811], [4.683, 7.5, 6.819], [5.706, 1.906, 6.212], [0.191, 9.733, 6.826], [2.17, 0.05, 5.467], [8.631, 1.666, 6.42], [5.838, 6.876, 10.661], [4.268, 6.621, 10.355], [9.533, 9.768, 7.969], [7.374, 5.69, 16.53], [4.379, 6.017, 6.206], [0.386, 6.274, 13.128], [1.183, 1.844, 7.045], [1.54, 2.302, 11.024], [6.99, 5.065, 14.028], [5.133, 1.8, 12.92], [5.341, 3.475, 5.948], [5.836, 10.303, 9.652], [6.836, 4.508, 12.519], [3.704, 10.429, 7.722], [3.813, 7.754, 8.175], [7.709, 9.752, 11.891], [9.642, 6.166, 10.777], [9.352, 4.511, 7.613], [2.787, 3.875, 6.309], [9.899, 7.029, 12.09], [4.206, 8.718, 5.829], [0.648, 4.685, 13.305], [10.377, 9.786, 9.37], [5.128, 1.59, 14.534], [9.638, 6.991, 15.393], [0.409, 1.89, 16.744], [7.197, 1.58, 5.67], [5.73, 8.343, 11.328], [3.154, 4.47, 9.289], [3.601, 2.032, 12.494], [8.646, 0.603, 7.662], [3.596, 3.922, 10.731], [1.56, 3.396, 7.256], [2.054, 3.38, 8.802], [3.068, 7.214, 9.466], [8.476, 7.333, 12.745], [0.84, 9.228, 10.544], [3.142, 2.378, 10.986], [2.087, 8.352, 10.007], [7.62, 7.162, 7.968], [9.89, 1.242, 5.427], [4.726, 0.668, 8.752], [6.219, 9.871, 11.199], [0.499, 1.477, 13.879], [8.622, 8.436, 7.965], [7.956, 8.802, 13.207], [6.939, 6.871, 9.442], [3.83, 1.416, 9.878], [5.526, 0.432, 12.188], [9.582, 4.357, 9.209], [0.354, 4.46, 6.977], [9.607, 1.278, 11.494], [4.675, 0.869, 5.492], [4.265, 4.461, 6.661], [6.658, 8.377, 14.058], [3.661, 10.243, 6.097], [2.272, 5.837, 9.173], [8.454, 5.859, 7.384], [10.5, 8.409, 11.622], [5.608, 1.663, 7.829], [4.155, 4.349, 15.974], [6.298, 7.531, 7.081], [1.73, 3.005, 19.877], [6.503, 1.586, 24.571], [2.451, 8.353, 20.355], [5.065, 1.585, 23.045], [3.575, 3.569, 20.429], [10.32, 5.08, 23.041], [6.177, 10.334, 22.758], [8.948, 5.079, 24.509], [3.651, 6.84, 22.566], [10.315, 1.584, 23.042], [4.279, 3.344, 18.511], [5.062, 8.586, 23.051], [3.649, 10.338, 22.563], [7.65, 10.333, 24.143], [8.909, 3.324, 22.558], [8.877, 6.61, 20.484], [7.653, 6.832, 24.143], [7.653, 3.329, 24.141], [1.436, 10.352, 11.546], [10.259, 5.113, 20.911], [3.692, 8.59, 24.523], [8.572, 7.082, 17.267], [3.17, 2.063, 16.543], [8.903, 6.834, 22.559], [3.474, 10.072, 20.394], [8.72, 10.447, 20.472], [1.251, 8.585, 24.57], [7.712, 7.536, 19.094], [2.4, 6.834, 24.148], [8.42, 3.294, 20.328], [6.186, 3.333, 22.75], [9.987, 1.612, 20.839], [9.792, 0.074, 18.831], [0.511, 1.625, 18.889], [0.936, 3.332, 22.75], [6.508, 5.08, 24.571], [3.863, 6.868, 20.42], [9.8, 8.886, 16.941], [4.657, 10.151, 18.774], [2.402, 3.332, 24.144], [9.838, 3.411, 18.832], [2.352, 6.455, 15.366], [0.929, 6.834, 22.757], [9.735, 8.596, 20.851], [0.927, 10.335, 22.757], [6.002, 8.552, 18.467], [2.398, 10.336, 24.147], [8.944, 8.584, 24.514], [4.816, 5.067, 20.986], [6.026, 1.356, 19.234], [3.693, 1.585, 24.52], [3.658, 3.331, 22.562], [0.818, 4.801, 19.112], [6.178, 6.835, 22.76], [1.256, 5.082, 24.57], [10.314, 8.585, 23.043], [5.069, 5.082, 23.046], [4.985, 8.608, 20.944], [1.948, 0.314, 19.34], [6.941, 8.2, 16.715], [8.899, 10.335, 22.556], [1.396, 8.77, 15.081], [4.562, 1.638, 20.721], [6.504, 8.584, 24.573], [2.493, 5.409, 20.02], [4.857, 7.021, 18.755], [1.251, 1.588, 24.572], [7.374, 1.576, 20.807], [6.249, 6.768, 15.116], [7.654, 5.088, 20.521], [3.697, 5.083, 24.515], [8.943, 1.579, 24.516], [3.301, 5.294, 14.668], [2.961, 8.219, 16.014], [7.024, 3.436, 16.451], [6.144, 5.681, 11.659], [4.431, 0.992, 16.016], [7.171, 2.897, 18.674], [0.074, 4.04, 11.919], [7.116, 10.13, 19.276], [5.74, 1.263, 17.039], [10.26, 2.347, 15.241], [8.637, 2.195, 15.359], [0.004, 4.038, 14.653], [0.565, 1.292, 12.075], [2.27, 4.469, 13.494], [3.73, 9.966, 15.842], [8.104, 4.102, 11.562], [9.147, 9.429, 14.165], [10.194, 8.568, 15.333], [0.721, 8.789, 18.974], [1.939, 4.303, 17.458], [6.014, 3.09, 12.578], [4.555, 6.06, 13.935], [4.533, 7.534, 16.024], [10.071, 6.458, 18.649], [2.42, 8.125, 17.515]]}, "structure_after_r2SCAN": {"cell_angstrom": [10.5, 10.5, 30.0], "elements": "Si O O Si Si Si Si O O Si Si O Si O O O O O O Si O O Si O O O O Si O Si O Si O O O O O O Si O O O Si O Si O Si Si O Si O Si Si O O Si O O O O O O O Si O Si O O O O O O O O O Hf Hf Hf O O O Hf O Hf O Hf O Hf Hf Hf O O O Hf O O Hf Hf O O Hf Hf O O O Hf O O Hf O O Hf O O O O O Hf Hf O O Hf O O Hf O O Hf Hf O O O O O O O O O O O Hf O O O V V Ca O V O O O O V O O V O O O O V Ca O O O O O O", "tags": "0001100000110101011101100110010111110111010011111000110111100100101010101212122222122221221121121121212111221112112121221122122221112112112111221111111111111111111111111", "positions_angstrom": [[0.76, 0.581, 6.12], [4.452, 4.374, 8.286], [8.65, 3.185, 7.009], [3.483, 4.018, 17.06], [9.565, 4.71, 10.784], [4.683, 7.5, 6.819], [5.706, 1.906, 6.212], [0.191, 9.733, 6.826], [2.17, 0.05, 5.467], [8.631, 1.666, 6.42], [5.865, 6.948, 10.678], [4.292, 6.689, 10.395], [9.533, 9.768, 7.969], [7.558, 6.184, 16.41], [4.379, 6.017, 6.206], [0.501, 6.456, 13.03], [1.183, 1.844, 7.045], [1.66, 2.39, 11.157], [6.995, 5.181, 14.078], [5.347, 1.898, 12.859], [5.341, 3.475, 5.948], [5.842, 10.282, 9.585], [6.949, 4.641, 12.556], [3.704, 10.429, 7.722], [3.813, 7.754, 8.175], [7.846, 9.762, 11.651], [9.718, 6.32, 10.674], [9.352, 4.511, 7.613], [2.787, 3.875, 6.309], [9.957, 7.151, 12.018], [4.206, 8.718, 5.829], [0.848, 4.885, 13.169], [10.392, 9.843, 9.346], [5.403, 1.726, 14.466], [9.873, 7.402, 15.336], [0.593, 2.248, 16.649], [7.197, 1.58, 5.67], [5.762, 8.416, 11.345], [3.162, 4.457, 9.289], [3.788, 2.072, 12.505], [8.646, 0.603, 7.662], [3.678, 3.938, 10.713], [1.56, 3.396, 7.256], [2.054, 3.38, 8.802], [3.087, 7.221, 9.48], [8.55, 7.419, 12.732], [0.878, 9.297, 10.498], [3.258, 2.405, 11.027], [2.074, 8.348, 9.983], [7.62, 7.162, 7.968], [9.89, 1.242, 5.427], [4.726, 0.668, 8.752], [6.306, 9.914, 11.116], [0.586, 1.556, 13.859], [8.622, 8.436, 7.965], [8.099, 8.953, 13.055], [6.948, 6.917, 9.445], [3.85, 1.414, 9.891], [5.757, 0.548, 12.109], [9.582, 4.357, 9.209], [0.354, 4.46, 6.977], [9.714, 1.415, 11.441], [4.675, 0.869, 5.492], [4.265, 4.461, 6.661], [6.799, 8.662, 13.954], [3.661, 10.243, 6.097], [2.302, 5.835, 9.21], [8.454, 5.859, 7.384], [10.501, 8.57, 11.607], [5.608, 1.663, 7.829], [4.301, 4.845, 15.874], [6.298, 7.531, 7.081], [1.807, 3.566, 19.792], [6.591, 2.133, 24.434], [2.568, 8.904, 20.21], [5.153, 2.132, 22.908], [3.66, 4.104, 20.304], [10.409, 5.627, 22.904], [6.265, 10.881, 22.621], [9.036, 5.626, 24.372], [3.74, 7.387, 22.428], [10.403, 2.131, 22.905], [4.377, 3.764, 18.394], [5.151, 9.133, 22.913], [3.738, 10.885, 22.425], [7.738, 10.88, 24.006], [8.998, 3.872, 22.42], [9.006, 7.156, 20.351], [7.741, 7.379, 24.006], [7.742, 3.876, 24.004], [1.548, 10.422, 11.444], [10.374, 5.644, 20.75], [3.78, 9.137, 24.386], [8.67, 7.646, 17.153], [3.381, 2.515, 16.333], [8.991, 7.382, 22.421], [3.589, 10.621, 20.27], [8.821, 10.989, 20.337], [1.339, 9.132, 24.433], [7.838, 8.103, 18.978], [2.488, 7.382, 24.01], [8.536, 3.855, 20.186], [6.274, 3.88, 22.612], [10.087, 2.155, 20.702], [9.903, 0.595, 18.703], [0.619, 2.152, 18.801], [1.025, 3.879, 22.613], [6.597, 5.628, 24.433], [3.961, 7.4, 20.272], [9.874, 9.429, 16.723], [4.756, 10.708, 18.643], [2.49, 3.879, 24.007], [9.947, 3.935, 18.655], [2.446, 6.858, 15.169], [1.018, 7.381, 22.62], [9.851, 9.144, 20.721], [1.016, 10.882, 22.619], [6.104, 9.097, 18.39], [2.486, 10.883, 24.01], [9.032, 9.132, 24.376], [4.897, 5.604, 20.845], [6.134, 1.93, 19.13], [3.781, 2.132, 24.382], [3.747, 3.878, 22.424], [0.923, 5.33, 18.942], [6.266, 7.382, 22.622], [1.345, 5.629, 24.433], [10.402, 9.132, 22.906], [5.158, 5.629, 22.909], [5.106, 9.147, 20.787], [2.067, 0.859, 19.219], [6.989, 8.675, 16.611], [8.988, 10.882, 22.419], [1.574, 9.215, 14.932], [4.665, 2.181, 20.618], [6.592, 9.131, 24.436], [2.612, 5.951, 19.804], [4.968, 7.554, 18.616], [1.339, 2.135, 24.434], [7.484, 2.142, 20.682], [6.317, 7.124, 15.062], [7.772, 5.648, 20.38], [3.785, 5.63, 24.378], [9.032, 2.126, 24.378], [3.442, 5.705, 14.522], [3.058, 8.606, 15.908], [7.265, 3.909, 16.291], [6.231, 5.761, 11.656], [4.623, 1.357, 15.976], [7.275, 3.463, 18.552], [0.3, 4.254, 11.772], [7.22, 10.693, 19.157], [5.928, 1.75, 16.957], [10.403, 2.579, 15.148], [8.783, 2.471, 15.302], [0.186, 4.22, 14.492], [0.652, 1.314, 12.072], [2.469, 4.756, 13.385], [3.887, 10.328, 15.897], [8.305, 4.309, 11.701], [9.291, 9.679, 13.925], [10.364, 8.979, 15.171], [0.839, 9.327, 18.841], [2.056, 4.689, 17.312], [6.182, 3.201, 12.476], [4.682, 6.474, 13.769], [4.614, 7.88, 15.899], [10.188, 7.016, 18.503], [2.464, 8.442, 17.385]]}, "run_times": ["melt and quench of 2 cells with the learned potential PET-MAD, 64 runs (169 atoms): 3,159 to 12,857 s each on 4 vCPUs (AMD EPYC, Intel Xeon).", "r²SCAN relaxation, 128 runs (169 atoms): 112 to 1,063 s each on 16 vCPUs (AMD EPYC, Intel Xeon).", "HSE06 single point, 4 runs (169 atoms): 953 to 1,256 s each on 16 vCPUs (AMD EPYC, Intel Xeon)."]}